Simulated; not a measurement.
{"formula": "Eu2O3", "space_group": "P-3m1", "property": "lattice thermal conductivity", "of": {"temperature_K": 600}, "method": {"name": "the phonons' Boltzmann equation with three-phonon, four-phonon and isotope scattering but none by spins, and wave-like tunnelling between branches, on forces from r²SCAN", "program": "The DFT code, phono3py 4.13 and FourPhonon 1.3, with our own scripts for the force constants", "known_error": "In our test of r²SCAN near 300 K on 7 crystals with such strongly damped phonons, it was typically a factor of 1.4 from the measured value, and mostly too low. None of those was a metal or a magnet, or held hydrogen."}, "notes": ["The conductivity is a mean over directions, for the perfect lattice as it is at 0 K, whether or not that survives to this temperature.", "The force constants were fitted to the forces in 114 randomly displaced supercells, without the long-range forces of Born charges, for which the crystal's gap in r²SCAN is too narrow.", "The forces are those of the ferromagnetic state that was calculated, at 0 K. Heat that the spins carry is left out, and so is their scattering of phonons. That scattering would lower the lattice's part, above all where the spins are disordered. In our test at 300 K, MnF₂, MnO and MnTe, and NiO and Fe₂O₃ with a U, came out at 0.7 to 1.4 times their measured conductivities, but Cr₂O₃ at 3.4 times.", "The strongest bonds set the cubic forces' share, which says little of a loosely held atom.", "The carriers' medians are weighted by the heat that each mode carries, and that of the free path needn't be the product of the other two. These medians follow whichever modes still carry the heat, so more scattering can raise them.", "Branches are counted from the lowest at each wavevector.", "The phonons' mesh has 2,475 wavevectors, and a listed mode's share of the heat is that of all its equivalent wavevectors together. The modes nearest Γ also stand for the longer waves that the mesh misses, so their shares, and those of the lowest frequencies, depend on the mesh.", "Tunnelling between branches is in the conductivity, and is left out of the shares of the heat and of the medians.", "The heat capacity and the diffusivity too are the vibrations' alone.", "Wavevectors q are in the reciprocal axes of the conventional cell.", "The remaining notes are on the crystal's structure and ground state.", "A real form can lie above another if it is made at high pressure or temperature. DFT can also misrank two forms, as r²SCAN puts rutile above anatase, and hcp Co above bcc.", "r²SCAN puts Eu's filled 4f levels too high, which narrows the gap of a compound of divalent Eu or closes it, and its volume can be 5% too small. It also binds trivalent Eu too weakly, by about 0.6 eV for each Eu atom beyond its usual error, in our test against measurement.", "Beside the open 4f shell of trivalent Ce, Eu or Yb, the gap in r²SCAN usually opens at the 4f levels, and was 4 to 8 times too narrow in our tests on five oxides.", "r²SCAN can choose the wrong magnetic order, or give one to a crystal that really has none."], "caution": "Some of these results are doubtful; see the notes after them.", "structure": {"cell": {"a": 3.765, "c": 5.84}, "sites": [["Eu", "2d", "1/3", "2/3", 0.2438], ["O", "1a", 0, 0, 0], ["O", "2d", "1/3", "2/3", 0.6494]], "relaxed_in": "r²SCAN", "starting_structure": "a calculated one from the Materials Project"}, "values": {"conductivity_W_per_m_K": 3.2, "conductivity_by_axis_W_per_m_K": {"a": 3.3, "b": 3.3, "c": 3.1}, "isotopically_pure_conductivity_W_per_m_K": 3.2, "conductivity_in_100_nm_grains_W_per_m_K": 2.6, "conductivity_by_axis_within_one_100_nm_grain_W_per_m_K": {"a": 2.7, "b": 2.7, "c": 2.6}, "frequency_below_which_heat_is_carried_in_100_nm_grains_cm-1": {"50%": 79, "90%": 338}, "percent_of_heat_by_the_lowest_three_branches_in_100_nm_grains": 69, "lattice_thermal_diffusivity_mm2_per_s": 1.2, "isochoric_heat_capacity_MJ_per_m3_K": 2.77, "heat_carriers": {"median_free_path_nm": 8.9, "median_speed_km_per_s": 2.9, "median_lifetime_ps": 3.2, "percent_of_heat_capacity_that_carries_half_the_heat": 1.5}, "frequency_below_which_heat_is_carried_cm-1": {"50%": 64, "90%": 267}, "percent_of_heat_by_frequency_cm-1": {"0 to 50": 39, "50 to 100": 31, "100 to 150": 14, "150 to 200": 5, "200 to 250": 1, "250 to 300": 2, "300 to 350": 2, "350 to 400": 3, "over 400": 4}, "percent_of_heat_by_branch": {"1": 21, "2": 30, "3": 23, "4": 4, "5": 5, "6": 4, "7 to 15": 12}, "modes_that_carry_the_most_heat": [{"branch": 3, "at": "q = (1/15, 0, 0)", "equivalent_wavevectors": 6, "frequency_cm-1": 37, "speed_km_per_s": 5.5, "lifetime_ps": 18, "percent_of_heat": 5.1}, {"branch": 1, "at": "q = (0, 1/15, 1/11)", "equivalent_wavevectors": 6, "frequency_cm-1": 23, "speed_km_per_s": 3.3, "lifetime_ps": 48, "percent_of_heat": 3.9}, {"branch": 2, "at": "q = (0, 1/15, 1/11)", "equivalent_wavevectors": 6, "frequency_cm-1": 29, "speed_km_per_s": 3.4, "lifetime_ps": 40, "percent_of_heat": 3.5}, {"branch": 3, "at": "q = (1/15, 0, 1/11)", "equivalent_wavevectors": 6, "frequency_cm-1": 49, "speed_km_per_s": 5.6, "lifetime_ps": 12, "percent_of_heat": 2.7}, {"branch": 1, "at": "q = (1/15, 0, 0)", "equivalent_wavevectors": 6, "frequency_cm-1": 18, "speed_km_per_s": 3.0, "lifetime_ps": 27, "percent_of_heat": 2.4}, {"branch": 2, "at": "q = (1/15, 1/15, 1/11)", "equivalent_wavevectors": 12, "frequency_cm-1": 38, "speed_km_per_s": 3.6, "lifetime_ps": 13, "percent_of_heat": 2.0}, {"branch": 3, "at": "q = (0, 0, 1/11)", "equivalent_wavevectors": 2, "frequency_cm-1": 22, "speed_km_per_s": 4.2, "lifetime_ps": 39, "percent_of_heat": 1.7}, {"branch": 2, "at": "q = (1/15, 0, 0)", "equivalent_wavevectors": 6, "frequency_cm-1": 19, "speed_km_per_s": 3.2, "lifetime_ps": 17, "percent_of_heat": 1.6}], "heat_capacity_weighted_anharmonic_linewidth_percent_of_frequency": 5.9, "cubic_forces_at_classical_thermal_displacements_percent_of_harmonic": 22, "four_phonon_percent_of_heat_carrying_phonons_scattering": 14, "tunnelling_percent_of_conductivity": 10}, "ground_state": {"method": "r²SCAN", "program": "dft", "energy_above_hull_meV_per_atom": 26, "magnetic_order": "ferromagnetic"}, "notes_on_the_results": {"notes": ["The conductivity would be 16% higher without four-phonon scattering, and unchanged in the relaxation-time approximation.", "Our own correction for the longest sound waves, which phono3py's mesh samples poorly, gives 9% of the conductivity.", "The grains' walls are taken to scatter every phonon. The conductivity in grains includes 0.33 W/(m K) of tunnelling, which was calculated again with the walls' scattering added to the modes' widths. The values by axis within one grain include tunnelling.", "Tunnelling isn't calculated again for the mean values without four-phonon scattering and with one isotope of each element, but is held at 0.33 W/(m K).", "By the fitted force constants, the lowest optical mode at Γ is 110 cm⁻¹, moving the atoms mostly perpendicular to c, with 97% of its kinetic energy on Eu; and the lowest mode of the waves that double the cell, at A, is 69 cm⁻¹, moving the atoms mostly perpendicular to c, with 92% of its kinetic energy on Eu. A mode can be low because its atoms are heavy, so these shares needn't show which atom is held most loosely.", "At 600 K its phonons are strongly damped. Heat then also shifts their frequencies, which is left out, and can change the value by a third or more.", "A separate calculation of its harmonic spectrum, by frozen waves, found no imaginary mode at its own wavevectors.", "The remaining notes are on the crystal's structure and ground state.", "The crystal lies 26 meV per atom above another structure of this formula, a measured one (COD 2300536) in space group Ia-3.", "Its Eu has a moment of about 6 μB, which marks it as trivalent, or nearly so. The real trivalent ion has no moment in its ground state, since its orbital moment, which is left out here, cancels its spin. r²SCAN also puts its one empty majority-spin 4f level at or just above the Fermi level, which closes any real gap or makes it far too narrow."]}, "run_times": {"this_property": ["Drawing of randomly displaced supercells: 1 s on 4 vCPUs (AMD EPYC).", "r²SCAN single point, 118 runs (spin-polarised): from 13 s (20 atoms, 63 k-points) to 91 s (30 atoms, 100 k-points) on 16 vCPUs, summing to 69 min.", "phono3py and FourPhonon, phonon Boltzmann transport with three-phonon scattering and randomly sampled four-phonon processes, after a fit of force constants to given forces (5 atoms, 2,475 three-phonon q-points): 2.6 min on 16 vCPUs (Intel Xeon).", "Together these used 19 vCPU-hours."]}}